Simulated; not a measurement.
{"formula": "Bi3Te", "space_group": "Pmmn", "property": "orbital make-up of the electronic states", "method": {"name": "r²SCAN+rVV10, with Löwdin's projections of the states", "program": "our DFT code", "known_error": "In our tests on 61 crystals, our DFT code and VASP agreed within 0.05 eV on a centre and 1 point on a share nine times in ten, but another choice of orbitals often changes a share by 10 to 60% of itself, and typically moves a centre by 0.1 eV, or by 0.3 for an early metal's d and 0.7 for a metal's p."}, "notes": ["Our DFT code projects the states on free atoms' orbitals, made orthogonal by Löwdin's method, and our own script averages over energy, so counts and shares are approximate.", "A shell's centre is the mean energy of the middle 80% of its filled states, over all its element's atoms, and its marks are the means around their 10% and 90% points. Its count includes its share of the bonds, so a formally empty shell has one too.", "Energies are from the Fermi level, and states are counted down to −17 eV. A shell may have gaps between its marks, so its centre is a mean and needn't be a level. Weight in a distant band can pull a mark far out, and the centre too.", "Densities of states are of both spins, and are converged to about 5%, except beside narrow peaks and in dips. Those at the Fermi level are averaged over about 0.1 eV, so beside a steep edge they take in its tail.", "The rest of the states lies in shells that aren't named, such as most elements' outer s, or in no orbital, as between the atoms.", "These states are calculated without spin–orbit coupling, which would split Bi 6p and Te 5p."], "caution": "The crystal's structure or ground state is in some doubt; see the notes after the results.", "structure": {"origin_choice": 2, "cell": {"a": 4.575, "b": 6.436, "c": 9.111}, "sites": [["Bi", "2a", 0.25, 0.25, 0.124], ["Bi", "2a", 0.25, 0.25, 0.6281], ["Bi", "2b", 0.25, 0.75, 0.125], ["Te", "2b", 0.25, 0.75, 0.6248]], "relaxed_in": "r²SCAN+rVV10", "starting_structure": "a calculated one from the Alexandria database"}, "values": {"filled_shells": {"Bi 6s": {"electrons_per_atom": 1.9, "centre_eV": -11.02, "lower_mark_eV": -12.9, "upper_mark_eV": -6.4}, "Bi 6p": {"electrons_per_atom": 3.0, "centre_eV": -2.91, "lower_mark_eV": null, "upper_mark_eV": -0.6}, "Te 5s": {"electrons_per_atom": 1.9, "centre_eV": -11.63, "lower_mark_eV": -13.2, "upper_mark_eV": -7.5}, "Te 5p": {"electrons_per_atom": 4.2, "centre_eV": -3.3, "lower_mark_eV": -6.0, "upper_mark_eV": -1.4}}, "states_at_the_fermi_level_per_eV_per_atom": 0.67, "mean_states_per_eV_per_atom_in_ranges_from_the_fermi_level": {"−1.5 to 0 eV": 0.47, "−0.3 to 0 eV": 0.73, "0 to 0.3 eV": 0.67, "0 to 1.5 eV": 0.58}, "shares_at_the_fermi_level_percent": {"Bi 6p": 81, "Te 5p": 9, "Bi 6s": 5, "Te 5s": 3, "the rest": 2}, "states_at_the_fermi_level_per_eV_per_atom_of_its_element": {"Bi 6s": 0.043, "Bi 6p": 0.73, "Te 5s": 0.079, "Te 5p": 0.24}}, "ground_state": {"method": "r²SCAN+rVV10", "program": "our DFT code", "energy_above_hull_meV_per_atom": 104, "magnetic_order": "none"}, "notes_on_the_results": {"notes": ["Part of Bi 6p lies far down, among the s bands, which pull its lower mark down to −7.7 eV, so that isn't given as a value.", "Within 1.5 eV of the Fermi level the density of states, per eV and atom and averaged over about 0.1 eV, is highest (0.82) at −0.05 eV. Within 1.5 eV of the Fermi level it is lowest (0.040) at −0.55 eV.", "The remaining notes are on the crystal's structure and ground state.", "Spin–orbit coupling takes the ground state's density of states at the Fermi level from 0.67 to 0.48 per eV per atom. So large a change may come from a sharp peak, and is then unreliable."]}, "run_times": {"this_property": ["Our DFT code, r²SCAN+rVV10 single point with density of states (8 atoms, 192 k-points, 1,120-point k-mesh for the density of states): 32 s on 16 vCPUs (AMD EPYC)."]}}